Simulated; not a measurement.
{"formula": "K2NaBiF6", "space_group": "P2_1/c", "property": "effective masses", "method": {"name": "r²SCAN without spin–orbit coupling or phonons, as the bare bands' conductivity masses, averaged over each edge's carriers at 300 K", "program": "The DFT code and BoltzTraP2 26.3.1"}, "notes": ["A carrier's mass is the harmonic mean over directions.", "The distance to the next band is the least at one k-point, among the states within 0.1 eV of the edge.", "Spin–orbit coupling on its heavy atoms can change the masses markedly.", "Spin–orbit coupling splits a degenerate valence top, and can make the holes' density-of-states mass lighter.", "Coordinates of k are in the reciprocal axes of the conventional cell.", "The remaining notes are on the crystal's structure and ground state.", "Without spin–orbit coupling, the gap in r²SCAN of a compound of Pb, Bi or Po can be far wider than the real one, as it is in PbTe and Bi₂Te₃.", "With spin–orbit coupling a gap in r²SCAN is usually too narrow, so it needn't be nearer the real one than the gap without."], "caution": "Some of these results are doubtful; see the notes after them.", "structure": {"cell": {"a": 6.162, "b": 6.329, "c": 10.635, "beta": 124.59}, "sites": [["K", "4e", 0.2325, 0.0501, 0.7478], ["Na", "2a", 0, 0, 0], ["Bi", "2d", 0.5, 0, 0.5], ["F", "4e", 0.159, 0.2041, 0.4522], ["F", "4e", 0.2449, 0.7111, 0.4474], ["F", "4e", 0.3461, 0.0354, 0.251]], "relaxed_in": "r²SCAN", "starting_structure": "a calculated one from the Alexandria database"}, "values": {"electron_mass_mₑ": 1.6, "electron_masses_by_direction_mₑ": {"at 11° from [10−1]": 1.4, "along b": 1.7, "at 24° from [101]": 1.8}, "electron_density_of_states_mass_mₑ": 2.7, "effective_density_of_conduction_states_at_300_K_per_cm3": 1.1e+20, "conduction_bottom_at": "zone-boundary point k = (0, 0.5, 0.5)", "distance_to_the_next_conduction_band_eV": 0.0, "hole_mass_mₑ": 11, "hole_masses_by_direction_mₑ": {"along b": 7.3, "at 8° from c": 13, "at 8° from the normal to the bc plane": 16}, "hole_density_of_states_mass_mₑ": 21, "effective_density_of_valence_states_at_300_K_per_cm3": 2.4e+21, "valence_top_at": "zone-boundary point k = (0.5, 0.5, 0)", "distance_to_the_next_valence_band_eV": 0.0}, "ground_state": {"method": "r²SCAN", "program": "dft", "energy_above_hull_meV_per_atom": 26, "magnetic_order": "none"}, "notes_on_the_results": {"notes": ["Two bands meet at the conduction bottom, to within 5 meV.", "Two bands meet at the valence top, to within 5 meV."], "on_the_method": {"known_error": "We have no test on bands as narrow as its holes', whose masses depend strongly on the functional, and whose real carriers often hop as small polarons."}}, "run_times": {"this_property": ["r²SCAN single point with band energies, 6 runs (20 atoms, 36 k-points): from 10 s (bands at 255 k-points) to 27 s (bands at 289 k-points) on 16 vCPUs, summing to 1.7 min.", "r²SCAN single point with band energies (20 atoms, 36 k-points, bands at 1 k-point): 17 s on 4 vCPUs (Intel Xeon).", "BoltzTraP2, band interpolation and Boltzmann transport (20 atoms, 4 bands, 648 irreducible k-points): 21 s on 4 vCPUs (AMD EPYC).", "Together these used 29 vCPU-minutes."]}}